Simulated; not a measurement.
{"formula": "Sc4C2PH", "space_group": "Cmcm", "property": "relaxed structure and formation energy", "method": {"name": "r²SCAN", "program": "dft", "known_error": "On compounds other than oxides and halides in our tests, it missed measured formation enthalpies by 0.06 eV per atom and volumes by 1.6% on average. Its competing phases and elements may have used any of our builds. Put on one zero, their energies agreed within 0.13 meV per atom in nine of ten, but about one magnetic run in fifty ended in another state."}, "notes": ["A learned potential took the relaxation's first steps, and DFT finished it. No distortion of lower symmetry was looked for, except any that an order of spins or orbitals brings, so the crystal may be unstable against one.", "The hull is built from a list of measured and predicted phases of these elements, in the same method. Most of those were relaxed by a learned potential and then loosely by DFT, which in a few left the potential's cell as it was.", "In our tests the cohesive energies of 22 transition metals missed by 0.4 eV per atom on average, and a compound carries its elements' errors in proportion.", "A label such as Sc1 counts that element's sites, in the structure's order.", "Our list of phases has no other structure of this formula, so none was compared."], "caution": "Some of these results are doubtful; see the notes after them.", "structure": {"cell": {"a": 3.451, "b": 11.181, "c": 11.521}, "sites": [["Sc", "4a", 0, 0, 0], ["Sc", "4c", 0, 0.4345, 0.25], ["Sc", "8f", 0, 0.2636, 0.6082], ["C", "8f", 0, 0.3665, 0.0596], ["P", "4c", 0, 0.1111, 0.25], ["H", "4c", 0, 0.8423, 0.25]], "relaxed_in": "r²SCAN", "before_relaxation": {"source": "a calculated one from the Alexandria database", "space_group": "Cmcm", "cell": {"a": 3.454, "b": 11.183, "c": 11.557}, "sites": [["Sc", "4a", 0, 0, 0], ["Sc", "4c", 0, 0.4351, 0.25], ["Sc", "8f", 0, 0.264, 0.6083], ["C", "8f", 0, 0.3669, 0.0598], ["P", "4c", 0, 0.1121, 0.25], ["H", "4c", 0, 0.8423, 0.25]]}}, "values": {"formation_energy_eV_per_atom": -1.001, "energy_above_hull_meV_per_atom": 0, "cohesive_energy_eV_per_atom": 5.63, "band_gap_eV": 0.0, "states_at_fermi_level_per_eV_per_atom": 0.007, "unenhanced_sommerfeld_coefficient_mJ_per_K2_per_mol_of_atoms": 0.017, "density_g_per_cm3": 3.52, "volume_Å3_per_atom": 13.89, "magnetic_order": "none", "dimensions_of_bonding": 3, "is_polar": false, "nearest_neighbours_Å": {"Sc–H": 2.01, "Sc–C": 2.25, "Sc–P": 2.62}, "neighbours": {"Sc1": "4 C at 2.38 Å, 2 P at 3.14 Å and 12 Sc at 3.20 to 3.45 Å [ScC₄P₂ octahedron]", "Sc2": "2 H at 2.01 Å (118° apart), 2 C at 2.32 Å (C–Sc–C 142°), 2 P at 2.62 Å and 10 Sc (4 at 3.25, 4 at 3.44 and 2 at 3.45 Å)", "Sc3": "1 H at 2.02 Å, 3 C (1 at 2.25 and 2 at 2.33 Å), 2 P at 2.76 Å and 10 Sc at 3.05 to 3.45 Å [ScHC₃P₂ octahedron, angles 77 to 104°]", "C": "6 Sc at 2.25 to 2.38 Å", "P": "8 Sc (2 at 2.62, 4 at 2.76 and 2 at 3.14 Å)", "H": "4 Sc (2 at 2.01 and 2 at 2.02 Å)"}, "lowest_mixture_of_other_formulas": [{"formula": "Sc3C2H", "space_group": "Immm", "share_of_atoms": 0.75, "formation_energy_eV_per_atom": -0.727, "structure_is_from": "Alexandria"}, {"formula": "ScP", "space_group": "Fm-3m", "share_of_atoms": 0.25, "formation_energy_eV_per_atom": -1.693, "structure_is_from": "the Materials Project"}], "energy_above_that_mixture_meV_per_atom": -32}, "notes_on_the_results": {"notes": ["The states at the Fermi level are averaged over about 0.1 eV. The mesh of k-points doesn't resolve so few, so they and the Sommerfeld coefficient are only rough.", "Through its 4 C and 2 P, Sc1 shares edges with 12 Sc, and corners with 10 Sc (Sc–C/P–Sc 133 to 177°). Through its 2 C, 2 P and 2 H, Sc2 shares edges with 12 Sc, and corners with 6 Sc (Sc–C/P–Sc 143 to 168°). Through its 3 C, 2 P and 1 H, Sc3 shares a face with 1 Sc, edges with 10 Sc, and corners with 9 Sc (Sc–C/P–Sc 119 to 177°).", "The formation energy is relative to hcp Sc (ferromagnetic in r²SCAN, unlike the real metal; the moments lower that metal by about 40 meV per Sc atom), graphite, black P (measured enthalpies usually start from red P or else from white P, which lies higher) and H₂ molecules.", "The relaxed crystal is itself among the listed phases, one from Alexandria.", "No lower state came from starting with parallel spins.", "Any gap is under 0.05 eV, as the valence and conduction bands touch or nearly do.", "Its bands, in r²SCAN, touch or overlap only slightly, and that functional can close a real gap."]}, "run_times": {"relaxation_and_ground_state": ["The learned potential PET-MAD, first guess at the structure, which DFT may not use (16 atoms): 11 s on 4 vCPUs (Intel Xeon).", "r²SCAN single point, 2 runs (16 atoms): 21 s (180 k-points, light settings) and 22 s (48 k-points, spin-polarised) on 4 vCPUs (Intel Xeon).", "r²SCAN single point, 3 runs (16 atoms): from 6 s (450 k-points) to 10 s (180 k-points, spin-polarised, light settings) on 16 vCPUs, summing to 24 s.", "r²SCAN relaxation (16 atoms, 192 k-points, 5 steps): 6 s on 16 vCPUs (AMD EPYC).", "r²SCAN single point with band energies, 2 runs (16 atoms, 192 k-points): 16 s (bands at 588 k-points) and 23 s (bands at 208 k-points) on 16 vCPUs.", "r²SCAN single point with band energies (16 atoms, 192 k-points, bands at 4 k-points): 34 s on 4 vCPUs (Intel Xeon).", "Together these used 24 vCPU-minutes."]}}